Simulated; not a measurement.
{"formula": "Tl2Ni(H2P2O7)2·2H2O", "space_group": "P-1", "property": "band gap and magnetic moments under pressure", "method": {"name": "r²SCAN+U+rVV10 (U = 2.4 eV on Ni), from cells of slightly less and more volume with the shape and atoms relaxed, at 0 K", "program": "dft", "known_error": "In our tests of r²SCAN on nine mostly stiff crystals without moments, the gap's dE/d ln V was on average 1.0 eV from the measured one and its dE/dP 7 meV per GPa, though a soft crystal's error per GPa can be many times that, and those tests say nothing of a magnet's slopes."}, "notes": ["The slopes leave out spin–orbit coupling, which can change them.", "The remaining notes are on the crystal's structure and ground state.", "In our tests on oxides of divalent Mn or Ni, the gap in r²SCAN with a U was mostly too narrow, by up to 1.8 eV.", "With spin–orbit coupling a gap in r²SCAN+U+rVV10 is usually too narrow, so it needn't be nearer the real one than the gap without.", "r²SCAN+U+rVV10 can choose the wrong magnetic order, or give one to a crystal that really has none."], "caution": "Some of these results are doubtful; see the notes after them.", "values": {"gap_slope_with_pressure_meV_per_GPa": 25.2, "gap_slope_with_log_volume_eV": -0.57, "least_direct_gap_slope_with_log_volume_eV": null, "log_moment_slope_with_log_volume": -0.01, "hydrostatic_bulk_modulus_GPa": 22.8}, "structure": {"cell": {"a": 6.87, "b": 7.221, "c": 7.588, "alpha": 80.85, "beta": 70.3, "gamma": 85.49}, "sites": [["Tl", "2i", 0.4102, 0.7844, 0.1981], ["Ni", "1a", 0, 0, 0], ["H", "2i", 0.1117, 0.3312, 0.803], ["H", "2i", 0.1097, 0.1931, 0.6603], ["H", "2i", 0.2406, 0.4681, 0.0513], ["H", "2i", 0.4118, 0.2279, 0.4342], ["P", "2i", 0.1488, 0.2286, 0.2713], ["P", "2i", 0.2689, 0.7027, 0.7372], ["O", "2i", 0.0406, 0.2244, 0.7886], ["O", "2i", 0.0946, 0.7324, 0.6346], ["O", "2i", 0.1842, 0.1104, 0.1162], ["O", "2i", 0.2368, 0.51, 0.8527], ["O", "2i", 0.2238, 0.1455, 0.432], ["O", "2i", 0.2496, 0.4238, 0.184], ["O", "2i", 0.2627, 0.8629, 0.8436], ["O", "2i", 0.4651, 0.7058, 0.558]], "relaxed_in": "r²SCAN+U+rVV10 (U = 2.4 eV on Ni)", "starting_structure": "a calculated one from the Materials Project"}, "ground_state": {"method": "r²SCAN+U+rVV10", "program": "dft", "energy_above_hull_meV_per_atom": 0, "band_gap_eV": 4.84, "band_gap_with_spin_orbit_eV": 4.68, "magnetic_order": "ferromagnetic", "kind_of_order_is_decided_in_this_method": false}, "notes_on_the_results": {"notes": ["With 2% less and more volume (steps of 0.02 in ln V), and the shape and atoms relaxed, in the same magnetic order, the pressure changes by +0.47 and −0.44 GPa, which is a bulk modulus of 22.8 GPa. Each 1% of volume changes a by 0.17%, b by 0.50% and c by 0.01%, and the angles too.", "The r²SCAN+U+rVV10 gap changes by +11 meV when squeezed and by −12 meV when stretched, so dE/d ln V is −0.57 eV and dE/dP is 25.2 meV per GPa.", "The least direct gap changes by +11 meV when squeezed and by −19 meV when stretched. Those make no single slope. The squeezed side alone gives a dE/d ln V of −0.54 eV and the stretched side −0.95, and neither counts as a result.", "The integral of the spin density's size, which is 0.07 μB per atom, changes by +0.02% when squeezed and by −0.02% when stretched, so d ln m/d ln V is −0.01. The net moment doesn't change.", "A slope of under 1 eV in the volume is within the method's error, so even its sign is unsure.", "The remaining notes are on the crystal's structure and ground state.", "The crystal's strongest bonds, judged by their lengths, formed layers before its relaxation, and now form a three-dimensional network.", "The magnetic order is undecided, since the lowest states are too close to rank with confidence.", "The gap depends on the order: in r²SCAN+U+rVV10 and on the same k-points, another state, with opposed spins and no net moment, has a gap that is 0.06 eV wider."]}, "run_times": {"this_property": ["r²SCAN+U+rVV10 relaxation in a fixed cell, 11 runs (31 atoms, 120 k-points, spin-polarised): from 39 s (1 step) to 3.2 min (8 steps) on 16 vCPUs (AMD EPYC), summing to 23 min.", "r²SCAN+U+rVV10 single point with band energies, 3 runs (31 atoms, 120 k-points, spin-polarised): from 34 s (bands at 39 k-points) to 59 s (bands at 70 k-points) on 16 vCPUs (AMD EPYC), summing to 2.2 min.", "Together these used 6.8 vCPU-hours."]}}